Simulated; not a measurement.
{"series": "A metal's adatom takes a ligand from the terrace and desorbs (the metal and its face: Ta on Ta(110); the atoms of that element that it already has: 2; its other ligands, which are O atoms: 1; the atoms of that element on the cell's terrace: 4)", "what_changes": "the element that it takes", "about": "These values are gathered from the members' own records, and the series may have further members that aren't given here. A pair of members is compared in the methods that have both. The methods disagree on it if two put it in opposite orders, each by more than any stated margin, and it's otherwise too close to tell if one is within that margin. Signs are counted likewise. A percentage is null where the mean size is within the margin. Agreement between methods doesn't show that they're right.", "quantities": [{"quantity": "the barrier to the ligand's uptake, from the lowest earlier minimum, in eV", "methods_and_checks": ["Plane-wave PAW DFT on slabs in the DFT code, with no zero-point terms. A learned potential proposed the structures, r²SCAN+rVV10 converged them, and any other method is a single point on those. This sort of step hasn't been checked against measurements. In a related check of 14 measured bonds of H, O, Cl and I atoms to metals, r²SCAN+rVV10 overbound by a mean 12% (28% in the four with a halogen), where RPBE erred by 5%. RPBE has no dispersion term, so can put a state that dispersion binds, as it does a large adsorbed molecule, far too high. The methods' agreement is therefore also counted without it. Each member's path starts from just one arrangement. So a difference of several tenths of an eV, or as much as a barrier itself, may only reflect the side from which the ligand comes, or a missed path."], "members": [{"member": "F", "note": "Its own record lists a doubt. It counts from a form of the surface 0.41 eV below the prepared one. Its path ends 0.37 eV above the lowest adsorbed product found.", "r²SCAN+rVV10": 0.88, "rev-vdW-DF2": 0.75, "RPBE": 0.69}, {"member": "Cl", "note": "Its own record lists a doubt. It counts from a form of the surface 0.16 eV below the prepared one. Its path ends 0.33 eV above the lowest adsorbed product found.", "r²SCAN+rVV10": 0.9, "rev-vdW-DF2": 0.78, "RPBE": 0.85}], "agreement": {"margin": 0.03, "all methods but RPBE": {"on_each_member's_sign": {"agree": 2, "disagree": 0}, "on_each_pair's_order": {"agree": 0, "disagree": 0, "too_close_to_tell": 1}}, "all methods": {"on_each_member's_sign": {"agree": 2, "disagree": 0}, "on_each_pair's_order": {"agree": 0, "disagree": 0, "too_close_to_tell": 1}}, "rev-vdW-DF2 against r²SCAN+rVV10": {"on_each_member's_sign": {"agree": 2, "disagree": 0}, "on_each_pair's_order": {"agree": 0, "disagree": 0, "too_close_to_tell": 1}, "mean_difference": -0.125, "mean_absolute_difference_as_percent_of_the_mean_size": 14.0, "mean_absolute_difference_in_changes_between_members_as_percent_of_their_mean_size": null}, "RPBE against r²SCAN+rVV10": {"on_each_member's_sign": {"agree": 2, "disagree": 0}, "on_each_pair's_order": {"agree": 0, "disagree": 0, "too_close_to_tell": 1}, "mean_difference": -0.12, "mean_absolute_difference_as_percent_of_the_mean_size": 13.5, "mean_absolute_difference_in_changes_between_members_as_percent_of_their_mean_size": null}}}, {"quantity": "the reaction energy of the ligand's uptake, to the lowest adsorbed product found, in eV", "methods_and_checks": ["Plane-wave PAW DFT on slabs in the DFT code, with no zero-point terms. A learned potential proposed the structures, r²SCAN+rVV10 converged them, and any other method is a single point on those. This sort of step hasn't been checked against measurements. In a related check of 14 measured bonds of H, O, Cl and I atoms to metals, r²SCAN+rVV10 overbound by a mean 12% (28% in the four with a halogen), where RPBE erred by 5%. RPBE has no dispersion term, so can put a state that dispersion binds, as it does a large adsorbed molecule, far too high. The methods' agreement is therefore also counted without it."], "members": [{"member": "F", "note": "Its own record lists a doubt. It counts from a form of the surface 0.41 eV below the prepared one.", "r²SCAN+rVV10": 0.47, "rev-vdW-DF2": 0.3, "RPBE": 0.31}, {"member": "Cl", "note": "Its own record lists a doubt. It counts from a form of the surface 0.16 eV below the prepared one.", "r²SCAN+rVV10": 0.43, "rev-vdW-DF2": 0.29, "RPBE": 0.26}], "agreement": {"margin": 0.03, "all methods but RPBE": {"on_each_member's_sign": {"agree": 2, "disagree": 0}, "on_each_pair's_order": {"agree": 0, "disagree": 0, "too_close_to_tell": 1}}, "all methods": {"on_each_member's_sign": {"agree": 2, "disagree": 0}, "on_each_pair's_order": {"agree": 0, "disagree": 0, "too_close_to_tell": 1}}, "rev-vdW-DF2 against r²SCAN+rVV10": {"on_each_member's_sign": {"agree": 2, "disagree": 0}, "on_each_pair's_order": {"agree": 0, "disagree": 0, "too_close_to_tell": 1}, "mean_difference": -0.155, "mean_absolute_difference_as_percent_of_the_mean_size": 34.4, "mean_absolute_difference_in_changes_between_members_as_percent_of_their_mean_size": 75.0}, "RPBE against r²SCAN+rVV10": {"on_each_member's_sign": {"agree": 2, "disagree": 0}, "on_each_pair's_order": {"agree": 1, "disagree": 0}, "mean_difference": -0.165, "mean_absolute_difference_as_percent_of_the_mean_size": 36.7, "mean_absolute_difference_in_changes_between_members_as_percent_of_their_mean_size": 25.0}}}, {"quantity": "the desorption energy of the lowest adsorbed product found, in eV", "methods_and_checks": ["Plane-wave PAW DFT on slabs in the DFT code, with no zero-point terms. A learned potential proposed the structures, r²SCAN+rVV10 converged them, and any other method is a single point on those. This sort of step hasn't been checked against measurements. In a related check of 14 measured bonds of H, O, Cl and I atoms to metals, r²SCAN+rVV10 overbound by a mean 12% (28% in the four with a halogen), where RPBE erred by 5%. RPBE has no dispersion term, so can put a state that dispersion binds, as it does a large adsorbed molecule, far too high. The methods' agreement is therefore also counted without it."], "members": [{"member": "F", "note": "Its own record lists a doubt.", "r²SCAN+rVV10": 3.86, "rev-vdW-DF2": 3.23, "RPBE": 2.01}, {"member": "Cl", "note": "Its own record lists a doubt.", "r²SCAN+rVV10": 4.81, "rev-vdW-DF2": 4.18, "RPBE": 2.34}], "agreement": {"margin": 0.03, "all methods but RPBE": {"on_each_member's_sign": {"agree": 2, "disagree": 0}, "on_each_pair's_order": {"agree": 1, "disagree": 0}}, "all methods": {"on_each_member's_sign": {"agree": 2, "disagree": 0}, "on_each_pair's_order": {"agree": 1, "disagree": 0}}, "rev-vdW-DF2 against r²SCAN+rVV10": {"on_each_member's_sign": {"agree": 2, "disagree": 0}, "on_each_pair's_order": {"agree": 1, "disagree": 0}, "mean_difference": -0.63, "mean_absolute_difference_as_percent_of_the_mean_size": 14.5, "mean_absolute_difference_in_changes_between_members_as_percent_of_their_mean_size": 0.0}, "RPBE against r²SCAN+rVV10": {"on_each_member's_sign": {"agree": 2, "disagree": 0}, "on_each_pair's_order": {"agree": 1, "disagree": 0}, "mean_difference": -2.16, "mean_absolute_difference_as_percent_of_the_mean_size": 49.8, "mean_absolute_difference_in_changes_between_members_as_percent_of_their_mean_size": 65.3}}}, {"quantity": "the reaction energy, to the product in the gas, in eV", "methods_and_checks": ["Plane-wave PAW DFT on slabs in the DFT code, with no zero-point terms. A learned potential proposed the structures, r²SCAN+rVV10 converged them, and any other method is a single point on those. This sort of step hasn't been checked against measurements. In a related check of 14 measured bonds of H, O, Cl and I atoms to metals, r²SCAN+rVV10 overbound by a mean 12% (28% in the four with a halogen), where RPBE erred by 5%. RPBE has no dispersion term, so can put a state that dispersion binds, as it does a large adsorbed molecule, far too high. The methods' agreement is therefore also counted without it."], "members": [{"member": "F", "note": "Its own record lists a doubt. It counts from a form of the surface 0.41 eV below the prepared one.", "r²SCAN+rVV10": 4.33, "rev-vdW-DF2": 3.53, "RPBE": 2.32}, {"member": "Cl", "note": "Its own record lists a doubt. It counts from a form of the surface 0.16 eV below the prepared one.", "r²SCAN+rVV10": 5.24, "rev-vdW-DF2": 4.47, "RPBE": 2.6}], "agreement": {"margin": 0.03, "all methods but RPBE": {"on_each_member's_sign": {"agree": 2, "disagree": 0}, "on_each_pair's_order": {"agree": 1, "disagree": 0}}, "all methods": {"on_each_member's_sign": {"agree": 2, "disagree": 0}, "on_each_pair's_order": {"agree": 1, "disagree": 0}}, "rev-vdW-DF2 against r²SCAN+rVV10": {"on_each_member's_sign": {"agree": 2, "disagree": 0}, "on_each_pair's_order": {"agree": 1, "disagree": 0}, "mean_difference": -0.785, "mean_absolute_difference_as_percent_of_the_mean_size": 16.4, "mean_absolute_difference_in_changes_between_members_as_percent_of_their_mean_size": 3.3}, "RPBE against r²SCAN+rVV10": {"on_each_member's_sign": {"agree": 2, "disagree": 0}, "on_each_pair's_order": {"agree": 1, "disagree": 0}, "mean_difference": -2.33, "mean_absolute_difference_as_percent_of_the_mean_size": 48.6, "mean_absolute_difference_in_changes_between_members_as_percent_of_their_mean_size": 69.2}}}]}